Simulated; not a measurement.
{"formula": "Cs4Cd2PbSn", "space_group": "Amm2", "property": "effective masses", "method": {"name": "r²SCAN without spin–orbit coupling or phonons, as the bare bands' conductivity masses, averaged over each edge's carriers at 300 K", "program": "The DFT code and BoltzTraP2 26.3.1", "known_error": "In our tests against HSE06 with spin–orbit coupling, r²SCAN's mean masses were 8% off for the electrons of 12 semiconductors and 13% off for the holes of nine, which were mostly too light."}, "notes": ["A carrier's mass is the harmonic mean over directions.", "The distance to the next band is the least at one k-point, among the states within 0.1 eV of the edge.", "The remaining notes are on the crystal's structure and ground state.", "Without spin–orbit coupling, the gap in r²SCAN of a compound of Pb, Bi or Po can be far wider than the real one, as it is in PbTe and Bi₂Te₃."], "structure": {"cell": {"a": 7.077, "b": 12.129, "c": 8.837}, "sites": [["Cs", "4d", 0, 0.1669, 0], ["Cs", "4e", 0.5, 0.1686, 0.2993], ["Cd", "4c", 0.2522, 0, 0.6533], ["Pb", "2a", 0, 0, 0.4038], ["Sn", "2b", 0.5, 0, 0.8971]], "relaxed_in": "r²SCAN", "starting_structure": "a calculated one from the Open Quantum Materials Database"}, "values": {"electron_mass_mₑ": 0.56, "electron_masses_by_direction_mₑ": {"along b": 0.47, "along a": 0.55, "along c": 0.71}, "electron_density_of_states_mass_mₑ": 0.54, "effective_density_of_conduction_states_at_300_K_per_cm3": 9.9e+18, "conduction_bottom_at": "Γ", "distance_to_the_next_conduction_band_eV": 0.31, "hole_mass_mₑ": 1.4, "hole_masses_by_direction_mₑ": {"along b": 0.8, "along c": 2.0, "along a": 2.5}, "hole_density_of_states_mass_mₑ": 1.4, "effective_density_of_valence_states_at_300_K_per_cm3": 4.3e+19, "valence_top_at": "Γ", "distance_to_the_next_valence_band_eV": 0.34}, "ground_state": {"method": "r²SCAN", "program": "dft", "energy_above_hull_meV_per_atom": 0, "magnetic_order": "none"}, "run_times": {"this_property": ["r²SCAN single point with band energies, 2 runs (8 atoms, 72 k-points): 32 s (bands at 9 k-points) and 43 s (bands at 32 k-points) on 4 vCPUs (Intel Xeon).", "r²SCAN single point with band energies, 4 runs (8 atoms, 72 k-points): from 17 s (bands at 204 k-points) to 77 s (bands at 320 k-points) on 16 vCPUs, summing to 2.9 min.", "BoltzTraP2, band interpolation and Boltzmann transport (8 atoms, 6 bands, 463 irreducible k-points): 14 s on 4 vCPUs (AMD EPYC).", "Together these used 52 vCPU-minutes."]}}